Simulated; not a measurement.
{"formula": "YMg2Al6", "space_group": "P6/mmm", "property": "relaxed structure and formation energy", "method": {"name": "r²SCAN", "program": "dft", "known_error": "On alloys and other crystals with few anions or none in our tests, it missed measured formation enthalpies by 0.05 eV per atom and volumes by 1.5% on average. Its competing phases and elements may have used any of our builds. Put on one zero, their energies agreed within 0.13 meV per atom in nine of ten, but about one magnetic run in fifty ended in another state."}, "notes": ["A learned potential took the relaxation's first steps, and DFT finished it. No distortion of lower symmetry was looked for, except any that an order of spins or orbitals brings, so the crystal may be unstable against one.", "The hull is built from a list of measured and predicted phases of these elements, in the same method. Most of those were relaxed by a learned potential and then loosely by DFT, which in a few left the potential's cell as it was.", "In our tests the cohesive energies of 22 transition metals missed by 0.4 eV per atom on average, and a compound carries its elements' errors in proportion.", "The states at the Fermi level are averaged over about 0.1 eV.", "The formation energy is relative to hcp Y (ferromagnetic in r²SCAN, unlike the real metal; the moments lower that metal by about 40 meV per Y atom), hcp Mg and fcc Al.", "Our list of phases has no other structure of this formula, so none was compared."], "structure": {"cell": {"a": 7.949, "c": 3.191}, "sites": [["Y", "1a", 0, 0, 0], ["Mg", "2c", "1/3", "2/3", 0], ["Al", "6k", 0.3367, 0, 0.5]], "relaxed_in": "r²SCAN", "before_relaxation": {"source": "a calculated one from the Alexandria database", "space_group": "P6/mmm", "cell": {"a": 7.929, "c": 3.276}, "sites": [["Y", "1a", 0, 0, 0], ["Mg", "2c", "1/3", "2/3", 0], ["Al", "6k", 0.3363, 0, 0.5]]}}, "values": {"formation_energy_eV_per_atom": -0.131, "energy_above_hull_meV_per_atom": 85, "cohesive_energy_eV_per_atom": 3.36, "band_gap_eV": 0.0, "states_at_fermi_level_per_eV_per_atom": 0.37, "unenhanced_sommerfeld_coefficient_mJ_per_K2_per_mol_of_atoms": 0.86, "density_g_per_cm3": 2.85, "volume_Å3_per_atom": 19.4, "magnetic_order": "none", "dimensions_of_bonding": 3, "is_polar": false, "nearest_neighbours_Å": {"Al–Al": 2.6, "Mg–Al": 3.08, "Y–Al": 3.12}, "neighbours": {"Y": "12 Al at 3.12 Å and 2 Y at 3.19 Å", "Mg": "12 Al at 3.08 Å and 2 Mg at 3.19 Å", "Al": "5 Al (1 at 2.60, 2 at 2.68 and 2 at 3.19 Å), 4 Mg at 3.08 Å and 2 Y at 3.12 Å"}, "lowest_mixture_of_other_formulas": [{"formula": "YAl3", "space_group": "P6_3/mmc", "share_of_atoms": 0.444, "formation_energy_eV_per_atom": -0.468, "structure_is_from": "the Materials Project"}, {"formula": "MgAl2", "space_group": "P6_3/mmc", "share_of_atoms": 0.417, "formation_energy_eV_per_atom": -0.012, "structure_is_from": "the Materials Project"}, {"formula": "Mg3Al2", "space_group": "P4_132", "share_of_atoms": 0.139, "formation_energy_eV_per_atom": -0.018, "structure_is_from": "OQMD"}], "energy_above_that_mixture_meV_per_atom": 85}, "notes_on_the_results": {"notes": ["No lower state came from starting with parallel or opposed spins. The first, coarse run had moments, which died in the relaxation."]}, "run_times": {"relaxation_and_ground_state": ["The learned potential PET-MAD, first guess at the structure, which DFT may not use (9 atoms): 10 s on 4 vCPUs (AMD EPYC).", "r²SCAN single point, 7 runs (9 atoms): from 5 s (275 k-points, light settings) to 11 s (275 k-points, spin-polarised, light settings) on 4 vCPUs, summing to 59 s.", "r²SCAN single point, 3 runs (18 atoms, spin-polarised, light settings): from 7 s (150 k-points) to 13 s (216 k-points) on 16 vCPUs (AMD EPYC), summing to 28 s.", "r²SCAN relaxation, 3 runs (9 atoms): from 6 s (735 k-points, 5 steps) to 15 s (300 k-points, spin-polarised, 7 steps) on 16 vCPUs, summing to 34 s.", "r²SCAN single point with band energies (9 atoms, 300 k-points, bands at 152 k-points): 5 s on 16 vCPUs (AMD EPYC).", "Together these used 22 vCPU-minutes."]}}